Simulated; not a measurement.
{"formula": "GeSi2Se6", "space_group": "C2/c", "property": "infrared spectrum", "method": {"name": "r²SCAN+rVV10, from the harmonic vibrations at Γ and the Born charges, with the response to a field in r²SCAN", "program": "dft", "known_error": "In our tests of r²SCAN on 200 measured infrared and Raman lines of 41 crystals, half of the frequencies were within 1.6% and nine in ten within 7%, soft ones worst, but no intensity was compared with a measurement."}, "notes": ["By symmetry, the optical modes are 13Ag + 14Bg, seen in Raman spectra alone; and 12Au + 12Bu, seen in infrared spectra alone.", "Only a few kinds of bond are examined in naming a mode's motion, so it may also stretch others.", "The lines are at their harmonic, transverse frequencies. Stability away from Γ wasn't calculated. Intensities are areas, averaged over directions and for a mole of the formula as it's written. A relative one has the largest as 100, and is null where symmetry forbids the line. Brackets give the direction of the field that is absorbed. Only the main shares of the kinetic energy are given.", "The remaining notes are on the crystal's structure and ground state.", "The gap in r²SCAN+rVV10 is typically 20 to 30% too narrow, by our tests."], "caution": "Some of these results are doubtful; see the notes after them.", "values": {"infrared_active_lines": 24, "strongest_line_cm-1": 412, "its_intensity_km_per_mol": 516, "total_intensity_km_per_mol": 2865, "highest_polar_longitudinal_frequency_cm-1": 474, "lines": [{"frequency_cm-1": 37, "symmetry": "Ag", "relative_intensity": null, "raman_active": true, "kinetic_energy": "Se 86%"}, {"frequency_cm-1": 45, "symmetry": "Bg", "relative_intensity": null, "raman_active": true, "kinetic_energy": "Se 90%"}, {"frequency_cm-1": 50, "symmetry": "Bg", "relative_intensity": null, "raman_active": true, "kinetic_energy": "Se 82%, Ge 18%"}, {"frequency_cm-1": 55, "symmetry": "Ag", "relative_intensity": null, "raman_active": true, "kinetic_energy": "Se 85%"}, {"frequency_cm-1": 57, "symmetry": "Bu (⊥ b)", "relative_intensity": 0, "raman_active": false, "kinetic_energy": "Se 97%"}, {"frequency_cm-1": 58, "symmetry": "Au (∥ b)", "relative_intensity": 0, "raman_active": false, "kinetic_energy": "Se 96%"}, {"frequency_cm-1": 68, "symmetry": "Bu (⊥ b)", "relative_intensity": 1, "raman_active": false, "kinetic_energy": "Se 96%"}, {"frequency_cm-1": 68, "symmetry": "Ag", "relative_intensity": null, "raman_active": true, "kinetic_energy": "Se 97%"}, {"frequency_cm-1": 70, "symmetry": "Au (∥ b)", "relative_intensity": 1, "raman_active": false, "kinetic_energy": "Se 96%"}, {"frequency_cm-1": 70, "symmetry": "Bg", "relative_intensity": null, "raman_active": true, "kinetic_energy": "Se 88%"}, {"frequency_cm-1": 78, "symmetry": "Bu (⊥ b)", "relative_intensity": 1, "raman_active": false, "kinetic_energy": "Se 75%, Ge 20%"}, {"frequency_cm-1": 79, "symmetry": "Bg", "relative_intensity": null, "raman_active": true, "kinetic_energy": "Se 79%, Ge 16%"}, {"frequency_cm-1": 83, "symmetry": "Au (∥ b)", "relative_intensity": 2, "raman_active": false, "kinetic_energy": "Se 95%"}, {"frequency_cm-1": 85, "symmetry": "Bg", "relative_intensity": null, "raman_active": true, "kinetic_energy": "Se 94%"}, {"frequency_cm-1": 96, "symmetry": "Ag", "relative_intensity": null, "raman_active": true, "kinetic_energy": "Se 84%"}, {"frequency_cm-1": 102, "symmetry": "Ag", "relative_intensity": null, "raman_active": true, "kinetic_energy": "Se 77%, Ge 20%"}, {"frequency_cm-1": 102, "symmetry": "Bu (⊥ b)", "relative_intensity": 8, "raman_active": false, "kinetic_energy": "Se 75%, Ge 17%"}, {"frequency_cm-1": 110, "symmetry": "Au (∥ b)", "relative_intensity": 0, "raman_active": false, "kinetic_energy": "Se 86%"}, {"frequency_cm-1": 115, "symmetry": "Bg", "relative_intensity": null, "raman_active": true, "kinetic_energy": "Se 65%, Ge 28%"}, {"frequency_cm-1": 129, "symmetry": "Bu (⊥ b)", "relative_intensity": 0, "raman_active": false, "kinetic_energy": "Se 85%"}, {"frequency_cm-1": 129, "symmetry": "Bg", "relative_intensity": null, "raman_active": true, "kinetic_energy": "Se 85%"}, {"frequency_cm-1": 130, "symmetry": "Ag", "relative_intensity": null, "raman_active": true, "kinetic_energy": "Se 85%"}, {"frequency_cm-1": 138, "symmetry": "Au (∥ b)", "relative_intensity": 6, "raman_active": false, "kinetic_energy": "Se 68%, Ge 21%"}, {"frequency_cm-1": 138, "symmetry": "Ag", "relative_intensity": null, "raman_active": true, "kinetic_energy": "Se 85%, Si 15%"}, {"frequency_cm-1": 147, "symmetry": "Bu (⊥ b)", "relative_intensity": 1, "raman_active": false, "kinetic_energy": "Se 75%"}, {"frequency_cm-1": 163, "symmetry": "Au (∥ b)", "relative_intensity": 0, "raman_active": false, "kinetic_energy": "Se 82%"}, {"frequency_cm-1": 164, "symmetry": "Bg", "relative_intensity": null, "raman_active": true, "kinetic_energy": "Se 77%"}, {"frequency_cm-1": 189, "symmetry": "Ag", "relative_intensity": null, "raman_active": true, "kinetic_energy": "Se 98%"}, {"frequency_cm-1": 199, "symmetry": "Au (∥ b)", "relative_intensity": 0, "raman_active": false, "kinetic_energy": "Se 99%"}, {"frequency_cm-1": 204, "symmetry": "Bu (⊥ b)", "relative_intensity": 0, "raman_active": false, "kinetic_energy": "Se 97%"}, {"frequency_cm-1": 220, "symmetry": "Bg", "relative_intensity": null, "raman_active": true, "kinetic_energy": "Se 96%"}, {"frequency_cm-1": 221, "symmetry": "Ag", "relative_intensity": null, "raman_active": true, "kinetic_energy": "Se 99%"}, {"frequency_cm-1": 223, "symmetry": "Au (∥ b)", "relative_intensity": 0, "raman_active": false, "kinetic_energy": "Se 96%"}, {"frequency_cm-1": 246, "symmetry": "Bu (⊥ b)", "relative_intensity": 57, "raman_active": false, "kinetic_energy": "Ge 51%, Se 49%", "motion": "stretches Ge–Se"}, {"frequency_cm-1": 246, "symmetry": "Bg", "relative_intensity": null, "raman_active": true, "kinetic_energy": "Se 55%, Ge 45%", "motion": "stretches Ge–Se"}, {"frequency_cm-1": 253, "symmetry": "Ag", "relative_intensity": null, "raman_active": true, "kinetic_energy": "Ge 53%, Se 46%", "motion": "stretches Ge–Se"}, {"frequency_cm-1": 261, "symmetry": "Au (∥ b)", "relative_intensity": 40, "raman_active": false, "kinetic_energy": "Se 53%, Ge 47%", "motion": "stretches Ge–Se"}, {"frequency_cm-1": 294, "symmetry": "Bg", "relative_intensity": null, "raman_active": true, "kinetic_energy": "Ge 58%, Se 40%", "motion": "stretches Ge–Se"}, {"frequency_cm-1": 305, "symmetry": "Bu (⊥ b)", "relative_intensity": 16, "raman_active": false, "kinetic_energy": "Ge 61%, Se 39%", "motion": "stretches Ge–Se"}, {"frequency_cm-1": 352, "symmetry": "Ag", "relative_intensity": null, "raman_active": true, "kinetic_energy": "Si 74%, Se 26%", "motion": "stretches Si–Se"}, {"frequency_cm-1": 353, "symmetry": "Bu (⊥ b)", "relative_intensity": 98, "raman_active": false, "kinetic_energy": "Si 74%, Se 24%", "motion": "stretches Si–Se"}, {"frequency_cm-1": 382, "symmetry": "Bg", "relative_intensity": null, "raman_active": true, "kinetic_energy": "Si 80%, Se 19%", "motion": "stretches Si–Se"}, {"frequency_cm-1": 385, "symmetry": "Au (∥ b)", "relative_intensity": 42, "raman_active": false, "kinetic_energy": "Si 81%, Se 18%", "motion": "stretches Si–Se"}, {"frequency_cm-1": 397, "symmetry": "Ag", "relative_intensity": null, "raman_active": true, "kinetic_energy": "Si 83%, Se 16%", "motion": "stretches Si–Se"}, {"frequency_cm-1": 399, "symmetry": "Bu (⊥ b)", "relative_intensity": 95, "raman_active": false, "kinetic_energy": "Si 83%, Se 15%", "motion": "stretches Si–Se"}, {"frequency_cm-1": 412, "symmetry": "Au (∥ b)", "relative_intensity": 100, "raman_active": false, "kinetic_energy": "Si 83%, Se 17%", "motion": "stretches Si–Se"}, {"frequency_cm-1": 412, "symmetry": "Bg", "relative_intensity": null, "raman_active": true, "kinetic_energy": "Si 80%, Se 17%", "motion": "stretches Si–Se"}, {"frequency_cm-1": 446, "symmetry": "Bg", "relative_intensity": null, "raman_active": true, "kinetic_energy": "Si 85%, Se 15%", "motion": "stretches Si–Se"}, {"frequency_cm-1": 455, "symmetry": "Bu (⊥ b)", "relative_intensity": 84, "raman_active": false, "kinetic_energy": "Si 84%, Se 16%", "motion": "stretches Si–Se"}, {"frequency_cm-1": 457, "symmetry": "Au (∥ b)", "relative_intensity": 0, "raman_active": false, "kinetic_energy": "Si 85%, Se 15%", "motion": "stretches Si–Se"}, {"frequency_cm-1": 464, "symmetry": "Ag", "relative_intensity": null, "raman_active": true, "kinetic_energy": "Si 84%, Se 16%", "motion": "stretches Si–Se"}]}, "structure": {"cell": {"a": 13.067, "b": 13.271, "c": 6.034, "beta": 116.63}, "sites": [["Ge", "4e", 0, 0.2022, 0.25], ["Si", "8f", 0.2113, 0.4179, 0.3449], ["Se", "8f", 0.1038, 0.0911, 0.5918], ["Se", "8f", 0.1214, 0.2808, 0.1062], ["Se", "8f", 0.1524, 0.4294, 0.646]], "relaxed_in": "r²SCAN+rVV10", "starting_structure": "a calculated one from the Alexandria database"}, "ground_state": {"method": "r²SCAN+rVV10", "program": "dft", "energy_above_hull_meV_per_atom": 54, "magnetic_order": "none"}, "notes_on_the_results": {"notes": ["The second strongest line, at 353 cm⁻¹, is 98% as strong as the strongest, so a small error could make them change places.", "The Born charges, as means over directions and each element's atoms, are 2.84 for Ge, 2.85 for Si and −1.42 for Se. A line's dipole needn't follow from the mean Born charges, since their principal values run from 2.09 to 3.38 for Ge and from −2.74 to −0.58 for Se."]}, "run_times": {"this_property": ["r²SCAN+rVV10 finite-difference Γ-point phonons with their ground state (18 atoms, 45 k-points): 3.8 min on 16 vCPUs (AMD EPYC).", "r²SCAN DFPT permittivity and Born charges with their ground state (18 atoms, 45 k-points, further k-points of its own for the field's response): 5 s on one H100 GPU.", "Together these used 61 vCPU-minutes and 5 s of an H100."]}}